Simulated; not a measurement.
{"formula": "Zr4P3S", "space_group": "R-3m", "property": "orbital make-up of the electronic states", "method": {"name": "r²SCAN, with Löwdin's projections of the states", "program": "our DFT code", "known_error": "In our tests on 61 crystals, our DFT code and VASP agreed within 0.05 eV on a centre and 1 point on a share nine times in ten, but another choice of orbitals often changes a share by 10 to 60% of itself, and typically moves a centre by 0.1 eV, or by 0.3 for an early metal's d and 0.7 for a metal's p."}, "notes": ["Our DFT code projects the states on free atoms' orbitals, made orthogonal by Löwdin's method, and our own script averages over energy, so counts and shares are approximate.", "A shell's centre is the mean energy of the middle 80% of its filled states, over all its element's atoms, and its marks are the means around their 10% and 90% points. Its count includes its share of the bonds, so a formally empty shell has one too.", "Energies are from the Fermi level, and states are counted down to −17 eV. A shell may have gaps between its marks, so its centre is a mean and needn't be a level. Weight in a distant band can pull a mark far out, and the centre too.", "Densities of states are of both spins, and are converged to about 5%, except beside narrow peaks and in dips. Those at the Fermi level are averaged over about 0.1 eV, so beside a steep edge they take in its tail.", "The rest of the states lies in shells that aren't named, such as most elements' outer s, or in no orbital, as between the atoms. Most metals' empty p shells aren't projected on, so their neighbours' counts and shares take in part of that weight."], "values": {"filled_shells": {"Zr 4d": {"electrons_per_atom": 3.1, "centre_eV": -3.51, "lower_mark_eV": null, "upper_mark_eV": -0.4}, "P 3p": {"electrons_per_atom": 3.8, "centre_eV": -4.22, "lower_mark_eV": -5.8, "upper_mark_eV": -2.5}, "S 3p": {"electrons_per_atom": 4.7, "centre_eV": -5.52, "lower_mark_eV": -6.7, "upper_mark_eV": -3.6}}, "states_at_the_fermi_level_per_eV_per_atom": 0.42, "mean_states_per_eV_per_atom_in_ranges_from_the_fermi_level": {"−1.5 to 0 eV": 0.35, "−0.3 to 0 eV": 0.41, "0 to 0.3 eV": 0.44, "0 to 1.5 eV": 0.68}, "shares_at_the_fermi_level_percent": {"Zr 4d": 83, "P 3p": 7, "S 3p": 4, "the rest": 7}, "states_at_the_fermi_level_per_eV_per_atom_of_its_element": {"Zr 4d": 0.7, "P 3p": 0.077, "S 3p": 0.12}}, "structure": {"cell": {"a": 3.734, "c": 36.886}, "sites": [["Zr", "6c", 0, 0, 0.1205], ["Zr", "6c", 0, 0, 0.3772], ["P", "3a", 0, 0, 0], ["P", "6c", 0, 0, 0.2503], ["S", "3b", 0, 0, 0.5]], "relaxed_in": "r²SCAN", "starting_structure": "a calculated one from the Alexandria database"}, "ground_state": {"method": "r²SCAN", "program": "our DFT code", "energy_above_hull_meV_per_atom": 83, "magnetic_order": "none"}, "repeats": [{"of": "the analysis of the shells", "report": ["Where the record gives no value, any figure that this repeat has for it isn't a value either.", "Our own script projected VASP's r²SCAN states of our DFT code's structure on free atoms' orbitals, made orthogonal by Löwdin's method, so counts and shares are approximate.", "Filled states per atom, of the shells that this analysis covers, with their centre, and in brackets their mean energies around the 10% and the 90% mark: Zr 4d, 3.1 electrons at −3.52 eV (−8.68 to −0.45); P 3p, 3.8 electrons at −4.22 eV (−5.75 to −2.52); S 3p, 4.7 electrons at −5.52 eV (−6.72 to −3.59).", "Energies are from the Fermi level, and states are counted down to −17 eV. A shell may have gaps between its marks, and a little weight in a distant band can pull either one far out."]}, {"of": "the analysis of the Fermi level", "report": ["Where the record gives no value, any figure that this repeat has for it isn't a value either.", "Our own script projected VASP's r²SCAN states of our DFT code's structure on free atoms' orbitals, made orthogonal by Löwdin's method, so counts and shares are approximate.", "States at the Fermi level, per eV and per atom of each element: Zr 4d 0.748, P 3p 0.082 and S 3p 0.129. So the states there are 83% Zr 4d, 7% P 3p, 4% S 3p and 7% in other orbitals.", "All the states, of both spins, per eV and atom: 0.451 at the Fermi level. Below it they average 0.414 over 0.3 eV and 0.354 over 1.5 eV, and above it 0.435 and 0.680.", "Within 1.5 eV of the Fermi level, and averaged over about 0.1 eV, that density is highest (0.95) at the upper end of that range. It is lowest (0.16) at the lower end of that range."]}], "notes_on_the_results": {"notes": ["Part of Zr 4d lies far down, among the s bands, which pull its lower mark down to −8.6 eV, so that isn't given as a value.", "Within 1.5 eV of the Fermi level the density of states, per eV and atom and averaged over about 0.1 eV, is highest (0.95) at the upper end of that range. Within 1.5 eV of the Fermi level it is lowest (0.16) at the lower end of that range."]}, "run_times": {"this_property": ["Our DFT code, r²SCAN single point with density of states (8 atoms, 11×11×11 k-mesh, 20×20×20 k-mesh for the density of states): 69 s on 16 vCPUs (Intel Xeon)."]}}